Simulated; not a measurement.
{"formula": "SrMgCu10", "space_group": "Pmmm", "property": "plasma frequency and Fermi velocity", "method": {"name": "r²SCAN", "program": "The DFT code and BoltzTraP2 26.3.1", "known_error": "In our tests on 28 metals, its plasma frequencies missed the measured ones by 13% in the median and were mostly too high, most of all in the magnets Fe and FeSn, at 1.7 and 2.6 times the measured."}, "notes": ["The sums over the Fermi surface are at 300 K, without spin–orbit coupling. The plasma frequency is Drude's, unscreened. All electrons are taken to have one mean free path λ, which isn't calculated. Correlations that make electrons heavier are left out."], "caution": "Some of these results are doubtful; see the notes after them.", "structure": {"cell": {"a": 4.04, "b": 4.993, "c": 8.671}, "sites": [["Sr", "1a", 0, 0, 0], ["Mg", "1g", 0, 0.5, 0.5], ["Cu", "1d", 0.5, 0, 0.5], ["Cu", "1f", 0.5, 0.5, 0], ["Cu", "2q", 0, 0, 0.347], ["Cu", "2r", 0, 0.5, 0.1893], ["Cu", "4v", 0.5, 0.2545, 0.2605]], "relaxed_in": "r²SCAN", "starting_structure": "a calculated one from the Alexandria database"}, "values": {"plasma_frequency_eV": 5.46, "rms_fermi_velocity_1e5_m_per_s": 7.38, "resistivity_times_mean_free_path_1e-16_ohm_m2": 12.8, "lowest_plasma_frequency_eV": 4.77, "highest_plasma_frequency_eV": 6.47, "resistivity_times_mean_free_path_along_best_axis_1e-16_ohm_m2": 9.65, "resistivity_times_mean_free_path_along_worst_axis_1e-16_ohm_m2": 15.6}, "ground_state": {"method": "r²SCAN", "program": "dft", "energy_above_hull_meV_per_atom": 29, "magnetic_order": "none"}, "notes_on_the_results": {"notes": ["The plasma frequency is 6.47 eV along a, 4.99 along c and 4.77 along b, with a root mean square of 5.46. On their own k-mesh, these sums have 0.31 states per eV and atom at the Fermi level.", "The resistivity times λ is 9.65 × 10⁻¹⁶ Ω m² along a, 15.1 along c and 15.6 along b, with a harmonic mean of 12.8.", "A check of the slopes at some points suggests that the interpolation makes the plasma frequency about 3% too low."]}, "run_times": {"this_property": ["r²SCAN single point with band energies, 29 runs (12 atoms, 252 k-points): from 11 s (bands at 90 k-points) to 54 s (bands at 702 k-points) on 16 vCPUs, summing to 13 min.", "BoltzTraP2, band interpolation and Boltzmann transport, 4 runs (12 atoms, 8 bands): from 7 s (90 irreducible k-points) to 17 s (1,368 irreducible k-points) on 4 vCPUs (Intel Xeon), summing to 44 s.", "BoltzTraP2, band interpolation and Boltzmann transport, 2 runs (12 atoms, 8 bands): 59 s (3,568 irreducible k-points) and 5.3 min (9,823 irreducible k-points) on 32 vCPUs (AMD EPYC).", "Together these used 6.8 vCPU-hours."]}}